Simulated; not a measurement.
{"formula": "BaSb2F12", "space_group": "P-1", "property": "refractive index and optical absorption", "method": {"name": "r²SCAN+rVV10 by independent particles, moved to HSE06's gap, without excitons, local fields, phonons or spin–orbit coupling", "program": "dft", "known_error": "In our tests on 54 crystals with direct gaps over 1.2 eV, it missed the refractive index measured below the gap by 3% on average, while Abbe numbers were about a quarter too high, and absorption near the edge was often only half the measured."}, "notes": ["Local fields would lower the index and the absorption most for light polarised perpendicular to its layers. In our tests on four layered semiconductors, that index less the one within the layers was 0.2 to 0.6 too high, so a large birefringence may be half the real one, and a small one many times too small or of the wrong sign. If p, d or f levels of Sb form a band edge, spin–orbit coupling mixes them, which can brighten a weak or forbidden transition, though not one that parity forbids, and can shrink the spread between polarisations.", "The onsets rest on HSE06's gap, which is too narrow in such halides, and leave out excitons, which lower a real edge and so take back part of that error. In our tests on five, that gap lay from 1.5 eV under the measured edge of absorption to 0.3 above it.", "The remaining notes are on the crystal's structure and ground state.", "The gap of a halide in r²SCAN+rVV10 is typically 25 to 35% too narrow, by our tests."], "structure": {"cell": {"a": 4.916, "b": 4.923, "c": 8.864, "alpha": 101.96, "beta": 91.98, "gamma": 96.95}, "sites": [["Ba", "1a", 0, 0, 0], ["Sb", "2i", 0.4023, 0.3105, 0.7181], ["F", "2i", 0.1253, 0.4637, 0.8501], ["F", "2i", 0.1724, 0.9656, 0.7027], ["F", "2i", 0.2405, 0.4017, 0.547], ["F", "2i", 0.3116, 0.8524, 0.3812], ["F", "2i", 0.3781, 0.336, 0.2176], ["F", "2i", 0.4593, 0.7797, 0.092]], "relaxed_in": "r²SCAN+rVV10", "starting_structure": "a calculated one from the Alexandria database"}, "values": {"refractive_index_at_long_wavelengths": 1.49, "electronic_permittivity": 2.23, "refractive_index_at_589_nm": 1.5, "refractive_index_at_589_nm_by_polarisation": {"at 44° from b": 1.5, "at 23° from a": 1.5, "at 31° from c": 1.51}, "birefringence_at_long_wavelengths": 0.014, "birefringence_at_589_nm": 0.014, "abbe_number": 87, "onset_of_direct_absorption_at_1_per_μm_eV": 7.51, "onset_above_band_gap_eV": 0.13, "onset_of_direct_absorption_at_10_per_μm_eV": 7.95, "direct_absorption_at_589_nm_per_μm": 0, "efficiency_of_an_ideal_solar_cell_0.5_μm_thick_by_direct_absorption_percent": 0.0}, "ground_state": {"method": "r²SCAN+rVV10", "program": "dft", "energy_above_hull_meV_per_atom": 0, "magnetic_order": "none"}, "notes_on_the_results": {"notes": ["Every transition is moved up by 1.51 eV, which makes the least direct gap 7.38 eV, as in HSE06. That is also its band gap.", "The transition across r²SCAN+rVV10's least direct gap, at Γ, is weak: its Kane energy 2|p|²/m is 0.42 eV, as a mean over polarisations. The first transition at that point whose mean Kane energy is 1 eV or more lies 0.18 eV higher.", "Some polarisation reaches 1 per μm at 7.41 eV, and at 7.57 eV all of them do, a spread of 0.16 eV. The first polarisation lies at 12° from a and the last at 24° from c, 85° apart.", "Up to 14 eV, the mean ε₂, smoothed, has peaks of 1.2 at 9.2 eV and 3.5 at 11.9 eV.", "The remaining notes are on the crystal's structure and ground state.", "The crystal's relaxation began in space group P1 with 15 atoms in the primitive cell, and ended within 0.03 Å of the higher symmetry of space group P-1."]}, "run_times": {"this_property": ["HSE06 single point with band energies (15 atoms, 24 k-points, bands at 6 k-points): 20 s on 16 vCPUs (AMD EPYC).", "r²SCAN+rVV10 single point with independent-particle optics, 2 runs (15 atoms, 90 k-points): 16 s (1 k-point for the optics, 37 empty bands) and 3.2 min (54 empty bands) on 16 vCPUs (AMD EPYC).", "Together these used 61 vCPU-minutes."]}}